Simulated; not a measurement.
{"capacitor": "A film of wurtzite Al₀.₆₇Sc₀.₃₃N (0001), 8 cation planes thick, at the polar bulk's lattice, between Si-ended CoSi₂(111) electrodes", "model": "It's a periodic stack at 0 K, which starts as one domain with abrupt, coherent interfaces, though the search may move their outermost anions. One slab of the electrode joins the film's top to the next image's bottom, which shorts the capacitor. The cell's area is 82.9 Å², each plane has 9 of the film's cations, and the electrodes are strained onto it. The alloy is one ordered arrangement, with the same composition in every layer, and its rarer cations in zigzag chains of neighbours across the film, so its gap can differ from a random alloy's. Unless a change is named, the film starts stoichiometric, in whole bilayers. Polarisation is counted from the flat, layered form's, so it points to the metal-polar face.", "method": "Plane-wave PAW DFT in VASP 6.6.1 at 520 eV, with 2 irreducible k-points, Gaussian smearing of 0.15 eV and no spin. For each face the learned potential PET-MAD proposed structures, from a basin-hopping search of the registry and the outermost atoms' places, at one orientation of the electrode. Where it found several low ones, they were ranked by three DFT steps each, in a film of 6 cation planes whose middle was held as in the bulk. The whole stack's atoms and its third cell vector were then relaxed in r²SCAN+rVV10, with PET-MAD proposing the steps. Every other method is a single point on that structure. A barrier is the distance from the Fermi level to the film's band edge, extrapolated to its outermost cations along the straight line of the electrostatic potential at its middle's atoms, whose slope is the field. In a polar (001) fluorite that line is fitted with a tail from each face, which falls to 31% a plane, so its field is the one that the middle would have without the faces' distortions. r²SCAN+rVV10's edges are those of a crystal that repeats the film's middle, on a Γ-centred mesh and without spin–orbit coupling. Each other method's edges are those, moved by its difference from r²SCAN+rVV10 in the bulk. r²SCAN+rVV10, PBEsol, LDA and RPBE, whose gaps are too small, are each self-consistent in the whole stack. The values with HSE06's edges keep r²SCAN+rVV10's potential and Fermi level in the stack. The polarisation is the Berry phase of the crystal that repeats the middle, and the displacement field adds the electrons' response to the film's field, by PBEsol's optical permittivity. A layer's offset is null where it lacks a fifth or more of the bulk's anions. A contact is a pair within 1.2 times the sum of its covalent radii, and isn't a bond where anions lie between two metals.", "known_errors": "These ideal interfaces miss our marks against measured ones, which are rough, oxidised and full of defects. Our 52 barriers with HSE06's edges are a mean of 0.6 eV (28%) off, counting three that we couldn't calculate as wholly wrong, and their changes between electrodes 0.47 eV (94%), with 71% of signs right. In GaN the Fermi level always came out too near the valence band, by up to 1.2 eV. In our own tests, HSE06 in the whole stack differed from its edges alone by a mean of 0.15 eV, and by up to 0.7 (25%). An electrode twice as thick moved two stacks' barriers by up to 0.07 eV (3%), and Quantum ESPRESSO matched VASP's PBEsol barriers to a mean of 0.01 eV (under 1%). The barriers' changes on switching also miss our mark. Eight are a mean of 0.7 eV (130%) from measured ones, which is worse than guessing no change. SrRuO₃'s screening length on BaTiO₃ is 2.1 and 3.4 times two measured ones. An electrode twice as thick moved two stacks' changes by 0.05 eV (14 and 10%). Faces of nearly the same energy can have very different barriers, and the search can miss a lower one. Between HfO₂, Hf₀.₅Zr₀.₅O₂ and ZrO₂ on one electrode, beyond the usual shift between those films, 30% of the barriers differed by over 0.25 eV (14% of their mean), and the worst by 2.5 eV, which can reverse the change on switching. So such a difference may come from the face that was found, and not from the film or electrode.", "numerical_checks": "The relaxation took 7 DFT points, and left a largest force of 0.019 eV/Å. A single point with spin ended with no moment over 0.05 µB. A finer k-mesh moves PBEsol's barriers by up to 0.029 eV (1.0% of its gap), and the voltage across the film from 0.135 to 0.156 V (by 16%).", "the_film's_bulk": {"lattice": "stress-free", "atoms_in_its_cell": 12, "that_cell's_r²SCAN+rVV10_edges_A": [5.636, 5.657, 4.96], "angles_deg": [90.0, 90.0, 119.9], "gaps_eV": {"r²SCAN+rVV10": 3.28, "PBEsol": 2.8, "LDA": 2.75, "RPBE": 2.94, "TASK": 3.93, "HSE06": 4.2}, "the_polar_phase's_r²SCAN+rVV10_polarisation_across_the_film_uC_per_cm2": 106.3, "its_PBEsol_optical_permittivity": 5.7}, "the_electrodes": {"crystal": "fluorite-type CoSi₂", "face": "Si-ended CoSi₂(111)", "r²SCAN+rVV10_bulk_a_b_c_A": [5.307, 5.307, 5.307], "principal_strains_to_fit_the_film_percent": [-1.2, -1.7], "atomic_planes": 9, "atoms_in_its_first_plane": {"Si": 7}}, "on_switching": {"about": "The downward state is the upward one inverted. Each polarity has its own lowest interfaces, so these include any change in their bonding or registry, which a real electrode may not follow. The effective screening length is ε₀ times the barrier's change over the displacement field's, and is negative where that bonding outweighs the imperfect screening.", "either_electrode": {"electron_barrier_with_the_polarisation_pointing_away_less_towards_it_eV": {"r²SCAN+rVV10": -0.17, "PBEsol": -0.14, "LDA": -0.11, "RPBE": -0.16, "the_methods_agree_in_sign": "yes", "PBEsol_on_a_finer_k-mesh": -0.16}, "r²SCAN+rVV10_effective_screening_length_A": -0.007}}, "polarised_upwards": {"outcome": "It stays polar, with 101% of the bulk's polarisation across its middle.", "between_the_outermost_cation_planes_A": 17.44, "barriers_at_the_bottom_and_top_eV": {"HSE06's edges on r²SCAN+rVV10's line-up": {"for_electrons": [1.32, 1.49], "for_holes": [2.91, 2.74]}, "r²SCAN+rVV10": {"for_electrons": [0.98, 1.15], "for_holes": [2.34, 2.17]}, "PBEsol": {"for_electrons": [0.73, 0.87], "for_holes": [2.1, 1.97]}, "LDA": {"for_electrons": [0.69, 0.8], "for_holes": [2.1, 1.99]}, "RPBE": {"for_electrons": [0.84, 1.0], "for_holes": [2.14, 1.98]}, "PBEsol_on_a_finer_k-mesh": {"for_electrons": [0.7, 0.86], "for_holes": [2.13, 1.97]}}, "upward_field_in_the_film_MV_per_cm": {"r²SCAN+rVV10": 1.0, "PBEsol": 0.8, "LDA": 0.6, "RPBE": 0.9}, "r²SCAN+rVV10_in_the_middle": {"upward_polarisation_of_its_structure_at_no_field_uC_per_cm2": 107.2, "upward_displacement_field_uC_per_cm2": 107.7, "strain_across_the_film_percent": 0.2}, "r²SCAN+rVV10_cation_planes_from_the_bottom": {"height_A": [0.0, 2.51, 5.0, 7.48, 9.97, 12.45, 14.92, 17.44], "cations'_offset_above_their_layer's_anions_A": [0.49, 0.52, 0.51, 0.51, 0.51, 0.51, 0.5, 0.55], "that_offset_in_the_bulk_A": [0.5, 0.5, 0.5, 0.5, 0.5, 0.5, 0.5, 0.5], "states_at_the_Fermi_level_per_eV_and_cation": [0.012, 0.0011, 0.00015, 3.7e-05, 9.5e-05, 0.00063, 0.0041, 0.038], "cations'_mean_Bader_charge_e": [2.21, 2.23, 2.23, 2.23, 2.23, 2.23, 2.23, 2.15]}, "r²SCAN+rVV10_interfaces": {"bottom": {"outermost_cations_to_the_electrode's_first_plane_A": 2.3, "that_plane's_buckling_A": 0.25, "outermost_non-metals'_heights_beyond_those_cations_A": {"N": [-0.24, 0.43, 0.44, 0.45, 0.49, 0.65, 0.65, 0.76, 0.76]}, "contacts_from_the_film_to_the_electrode": [{"pair": "N–Si", "per_nm2": 8.4, "shortest_and_mean_A": [1.79, 1.85]}, {"pair": "N–Co", "per_nm2": 2.4, "shortest_and_mean_A": [2.11, 2.13]}, {"pair": "Al–Si", "per_nm2": 3.6, "shortest_and_mean_A": [2.55, 2.68]}, {"pair": "Sc–Co", "per_nm2": 4.8, "shortest_and_mean_A": [2.73, 3.0]}, {"pair": "Sc–Si", "per_nm2": 6.0, "shortest_and_mean_A": [2.73, 2.89]}], "Bader_charge_of_the_electrode's_nearer_half_e_per_nm2": 5.02, "outermost_non-metals'_mean_Bader_charges_e": {"N": -2.18}, "search": "PET-MAD relaxed 192 structures, and DFT tried 4. In J/m² over the chosen one they had 0.08, 0.09, 0.00, 0.10 in r²SCAN+rVV10, roughly, and -0.03, -0.00, 0.00, 0.03 on PET-MAD."}, "top": {"outermost_cations_to_the_electrode's_first_plane_A": 2.37, "that_plane's_buckling_A": 0.21, "outermost_non-metals'_heights_beyond_those_cations_A": {"N": [-0.58, -0.57, -0.57, -0.56, -0.55, -0.55, -0.54, -0.54, -0.5]}, "contacts_from_the_film_to_the_electrode": [{"pair": "Al–Si", "per_nm2": 7.2, "shortest_and_mean_A": [2.64, 2.67]}, {"pair": "Sc–Si", "per_nm2": 9.6, "shortest_and_mean_A": [2.71, 3.05]}, {"pair": "Sc–Co", "per_nm2": 4.8, "shortest_and_mean_A": [2.84, 3.18]}, {"pair": "Al–Co", "per_nm2": 1.2, "shortest_and_mean_A": [2.88, 2.88]}], "Bader_charge_of_the_electrode's_nearer_half_e_per_nm2": -4.5, "outermost_non-metals'_mean_Bader_charges_e": {"N": -2.22}, "search": "PET-MAD relaxed 192 structures, and DFT tried 4. In J/m² over the chosen one they had 0.00, 0.05, 0.01, 0.30 in r²SCAN+rVV10, roughly, and 0.00, 0.04, 0.10, 0.30 on PET-MAD."}}, "r²SCAN+rVV10_structure": {"formula": "Al48N72Sc24Si42Co21", "cell_A": [[0.0, 9.81, 0.0], [-8.455, 4.905, 0.0], [-3.478, -0.922, 29.512]], "only_these_atoms_are_printed": "those from 0.7 Å inside the outermost cations' planes to 3.7 Å outside", "atoms_x_y_z_A": "Si -6.75 8.97 -3.67; Co -0.36 3.31 -3.48; Si -4.37 11.72 -3.47; Si -2.06 4.69 -3.46; Co -2.64 10.33 -3.41; Co -5.09 7.60 -3.36; Co -7.52 4.76 -2.99; Co -1.51 6.77 -2.82; Co -6.38 10.91 -2.64; Co -3.95 3.89 -2.47; Si -1.10 8.95 -2.44; Si -7.14 6.96 -2.37; Si -1.96 2.37 -2.32; Si -4.44 9.59 -2.28; Si -3.71 6.28 -2.25; Si -0.02 5.15 -2.24; Si -6.16 13.08 -2.19; N -1.20 8.18 -0.76; N -6.63 11.90 -0.76; N -6.93 7.61 -0.65; N -1.41 2.00 -0.65; N -3.87 6.60 -0.49; N -3.93 3.24 -0.45; N -3.99 9.73 -0.44; N -0.35 5.01 -0.43; Sc -8.39 5.14 -0.21; Sc -6.16 9.77 -0.17; Sc -2.73 4.83 -0.13; Al -8.44 11.76 -0.06; Al -2.95 8.18 0.02; Al -0.13 3.19 0.04; Al -3.11 11.45 0.05; Al -5.64 6.51 0.16; N -6.47 4.89 0.24; Al -5.60 3.31 0.29; N -2.87 8.11 16.86; N -0.07 3.11 16.87; N -8.42 11.61 16.87; N -5.72 6.72 16.88; N -5.62 13.00 16.89; N -2.86 1.78 16.89; N -0.23 9.79 16.90; N -3.09 5.00 16.90; N -5.87 9.84 16.94; Sc -1.03 4.94 17.25; Al -1.04 8.17 17.38; Al -3.82 3.33 17.39; Al -6.73 8.21 17.40; Al -1.06 1.59 17.44; Al -3.92 6.65 17.45; Al -6.61 11.50 17.45; Sc -6.67 4.93 17.49; Sc -3.84 9.83 17.72; Si -2.17 8.44 19.75; Si -5.90 9.11 19.75; Si -4.66 5.57 19.78; Si -8.26 6.34 19.80; Si -3.52 2.17 19.82; Si -7.13 12.64 19.82; Si -1.09 4.92 19.96; Co -4.23 7.71 20.12; Co -1.85 10.59 20.23; Co -5.54 11.21 20.31; Co -6.68 4.90 20.33; Co -7.87 8.44 20.39; Co -0.66 7.03 20.47; Co -3.11 4.19 20.52; Si -3.86 9.81 21.01; Si -6.24 7.01 21.11"}}, "notes_on_the_results": {"doubts": ["In this stack, the bottom electrode's plane 3, counted from the film, slid over the next by 0.3 Å, out of its crystal's stacking."]}, "run_times": ["r²SCAN+rVV10 relaxation of the film's bulk crystal in VASP (12 atoms): 1,844 s on 32 vCPUs (AMD EPYC).", "r²SCAN+rVV10, PBEsol, LDA, RPBE, TASK band edges of the film's bulk crystal in VASP (12 atoms): 82 s on 32 vCPUs (Intel Xeon).", "HSE06 band edges of the film's bulk crystal in VASP (12 atoms): 927 s on 32 vCPUs (AMD EPYC).", "r²SCAN+rVV10 Berry phases and PBEsol optical permittivity of the film's bulk crystal in VASP (12 atoms): 672 s on 32 vCPUs (AMD EPYC).", "r²SCAN+rVV10 relaxation of an electrode's bulk crystal in VASP (12 atoms): 708 s on 16 vCPUs (AMD EPYC).", "search for an interface's structure with the learned potential PET-MAD, 2 runs (135 atoms): 779 to 955 s each on 32 vCPUs (AMD EPYC).", "first relaxation of a capacitor with the learned potential PET-MAD, 8 runs (171 to 207 atoms): 20 to 37 s each on 8 vCPUs (AMD EPYC, Intel Xeon).", "r²SCAN+rVV10 relaxation of a capacitor in VASP, with steps from PET-MAD, 8 runs (171 to 207 atoms): 1,926 to 5,567 s each on 32 vCPUs (AMD EPYC, Intel Xeon).", "r²SCAN+rVV10 single point of a capacitor in VASP, with Bader charges by critic2 (207 atoms): 1,319 s on 32 vCPUs (Intel Xeon).", "PBEsol, LDA, RPBE single points of a capacitor in VASP (207 atoms): 1,441 s on 32 vCPUs (AMD EPYC).", "PBEsol single point of a capacitor in VASP (207 atoms): 937 s on 32 vCPUs (Intel Xeon).", "r²SCAN+rVV10 single point of a capacitor with spin in VASP (207 atoms): 2,316 s on 32 vCPUs (Intel Xeon).", "single points of a capacitor in VASP, with no result: 2,444 s on 32 vCPUs (AMD EPYC).", "r²SCAN+rVV10 band edges and Berry phase of a crystal that repeats the film's middle in VASP (12 atoms): 71 s on 32 vCPUs (Intel Xeon)."]}